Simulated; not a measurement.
{"formula": "Sc3CuZn2", "space_group": "P4/mmm", "property": "optical response and colour of a metal", "method": {"name": "r²SCAN", "program": "dft", "known_error": "In our tests on 21 metals, its reflectance near 633 nm missed the measured one by 4 percentage points in the median, but by 19 to 28 in copper, TiN and AuAl₂, and in an earlier test by 38 in VN."}, "notes": ["The spectrum is that of independent particles, without local fields or spin–orbit coupling. The free electrons' damping isn't calculated, but taken as 0.1 eV. The transitions between bands are smeared by 0.1 eV, and their lifetimes, which would smooth peaks and dips, are left out.", "A reflectance is a flat surface's at normal incidence, and the colour is that of its mirror reflection in daylight. They and ε are means over polarisations. The film is free-standing and has that mean ε, and the sunlight is AM1.5G. The sphere is far smaller than the wavelength, and a value for a range is a mean over photon energy.", "The lowest plasmon is taken as the first energy at which ε₁ rises through zero with an ε₂ under 2, or under 5 if that zero is sharp. The strongest peak of energy loss can lie far higher. Over 8 eV ε₁ often grazes zero, so the plasmon can be many eV wide, and another zero could have counted. Its energy hasn't been tested against measurement."], "values": {"unscreened_plasma_energy_of_free_electrons_eV": 4.54, "least_unscreened_plasma_energy_over_polarisations_eV": 4.19, "polarisation_of_plasmon_and_onset": "across c", "lowest_plasmon_eV": 13.12, "interband_onset_eV": null, "reflectance_percent": {"450 nm": 43, "550 nm": 44, "633 nm": 46, "650 nm": 46}, "permittivity_at_633_nm": {"ε1": 1.4, "ε2": 14}, "interband_ε2": {"0.5 eV": 41, "0.75 eV": 13, "1 eV": 7.2, "1.25 eV": 12, "1.5 eV": 14, "2 eV": 13, "3 eV": 11, "5 eV": 8.6}, "colour_CIELAB": {"L*": 73, "a*": 1, "b*": 2, "C*": 2}, "sunlight_absorbed_by_an_opaque_piece_percent": 47, "daylight_through_a_10_nm_film_percent": 34, "width_of_hyperbolic_range_eV": 0.0, "absorption_of_a_small_sphere_in_water_um2_per_um3": {"400 to 700 nm": 19, "700 to 1350 nm": 9.7}, "mean_interband_ε2_from_800_to_2500_nm": 14}, "structure": {"cell": {"a": 3.293, "c": 9.939}, "sites": [["Sc", "1a", 0, 0, 0], ["Sc", "2g", 0, 0, 0.3403], ["Cu", "1d", 0.5, 0.5, 0.5], ["Zn", "2h", 0.5, 0.5, 0.1681]], "relaxed_in": "r²SCAN", "starting_structure": "a calculated one from the Alexandria database"}, "ground_state": {"method": "r²SCAN", "program": "dft", "energy_above_hull_meV_per_atom": 2, "magnetic_order": "none"}, "notes_on_the_results": {"notes": ["The free electrons' plasma energy is 4.54 eV (4.7 across c and 4.2 along c). The plasmon is given for light polarised across c, where the crystal conducts best. That polarisation's ε₁ first rises through zero at 1.43 eV, but with an ε₂ of 14 that is too damped to count as a plasmon. The lowest zero that is sharp, or has little loss, is the plasmon at 13.12 eV.", "Up to 8 eV, the mean ε₂ of the transitions between bands has a local peak of 14 at 1.6 eV. For light polarised across c, the ε₂ of the transitions between bands is already over 1 at 0.3 eV, the lowest energy that is looked at, so no onset is given. A clear window, in which it stays under 1 just above the plasmon, is looked for only where the plasmon lies under 5 eV.", "At 633 nm, depending on the polarisation, it reflects 45% across c and 47% along c, a contrast of 2 points.", "The absorption of a small sphere of it in water has no strong, clear peak between 0.5 and 5 eV, but rises to 52 μm² per μm³ by 5 eV. The sphere's plasmon needs ε₁ near −3.5 and a small ε₂.", "From 5.00 eV to 5.18 eV, ε₁ is negative for one polarisation and positive for another, and that is the widest of several such stretches. But to count as hyperbolic it has to be larger in size than ε₂ in both, and no such range is 0.05 eV wide. Within that stretch it comes nearest at 5.06 eV, where ε is 0.26 + 8.5i across c and −0.28 + 8.6i along c."]}, "run_times": {"this_property": ["r²SCAN single point with independent-particle optics (6 atoms, 588 k-points, 147-point k-mesh for the optics, 88 bands, k·p interpolation between the k-points): 36 s on 4 vCPUs (AMD EPYC)."]}}